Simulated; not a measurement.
{"formula": "CePm2Sm3N6", "space_group": "C2/m", "property": "relaxed structure and formation energy", "method": {"name": "r²SCAN", "program": "our DFT code", "known_error": "On compounds of trivalent lanthanides with 4f in the core in our tests, it missed measured volumes by 1.5% and five formation enthalpies by 0.1 eV per atom on average. Its competing phases and elements may have used any of our builds. Put on one zero, their energies agreed within 0.13 meV per atom in nine of ten, but about one magnetic run in fifty ended in another state."}, "notes": ["A learned potential took the relaxation's first steps, and DFT finished it. No distortion of lower symmetry was looked for, except any that an order of spins or orbitals brings, so the crystal may be unstable against one.", "The hull is built from a list of measured and predicted phases of these elements, in the same method. Most of those were relaxed by a learned potential and then loosely by DFT, which in a few left the potential's cell as it was.", "The density takes Pm's mass number as 145.", "The states at the Fermi level are averaged over about 0.1 eV.", "A label such as Sm1 counts that element's sites, in the structure's order.", "The formation energy is relative to fcc Ce, double hcp Pm, rhombohedral Sm and N₂ molecules.", "Our list of phases has no other structure of this formula, so none was compared.", "Pm and Sm are calculated as trivalent, with their 4f electrons held in the core, so those moments and levels are left out. Their PAW files are pslibrary's, regenerated with an added f projector that was set by agreement with VASP.", "Holding 4f in the core leaves false steps in formation energy from one lanthanide to the next. The energy above the hull mostly cancels these steps. r²SCAN leaves the 4f electron of trivalent Ce at the Fermi level, which can make an insulator a metal. A partly filled 4f shell has several states in r²SCAN, and a calculation can end in one that is up to 0.1 eV per atom above the lowest. A frozen 4f shell overstates the lanthanides' contraction.", "Promethium has no stable isotope, so this crystal is radioactive.", "The moment on Ce is the spin alone, without the orbital moment, which opposes the spin and is usually larger."], "caution": "Some of these results are doubtful; see the notes after them.", "values": {"formation_energy_eV_per_atom": -1.724, "energy_above_hull_meV_per_atom": 2, "band_gap_eV": 0.0, "states_at_fermi_level_per_eV_per_atom": 0.37, "unenhanced_sommerfeld_coefficient_mJ_per_K2_per_mol_of_atoms": 0.88, "density_g_per_cm3": 8.22, "volume_Å3_per_atom": 16.25, "magnetic_order_without_the_4f_moments_of_Pm_and_Sm": "antiferromagnetic", "kind_of_order_is_decided_in_this_method": false, "net_moment_without_the_4f_moments_of_Pm_and_Sm_μB_per_formula_unit": 0.0, "dimensions_of_bonding": 3, "is_polar": false, "nearest_neighbours_Å": {"Ce–N": 2.48, "Sm–N": 2.52, "Pm–N": 2.53}, "neighbours": {"Ce": "6 N (2 at 2.48 and 4 at 2.51 Å), 6 Sm (2 at 3.58 and 4 at 3.59 Å), 2 Ce at 3.58 Å and 4 Pm at 3.59 Å [CeN₆ octahedron]", "Pm": "6 N (1 at 2.53, 2 at 2.54 and 3 at 2.55 Å), 4 Pm (2 at 3.56 and 2 at 3.58 Å), 6 Sm (3 at 3.57, 2 at 3.58 and 1 at 3.60 Å) and 2 Ce at 3.59 Å [PmN₆ octahedron]", "Sm1 and Sm2": "6 N at 2.52 to 2.58 Å, 6 Sm at 3.58 Å, 4 Pm at 3.57 to 3.60 Å and 2 Ce at 3.58 to 3.59 Å [SmN₆ octahedron]", "N1": "1 Ce at 2.48 Å, 3 Sm (2 at 2.53 and 1 at 2.58 Å) and 2 Pm at 2.55 Å", "N2": "3 Sm at 2.52 Å and 3 Pm (1 at 2.53 and 2 at 2.54 Å)", "N3": "2 Ce at 2.51 Å, 3 Sm (1 at 2.52 and 2 at 2.56 Å) and 1 Pm at 2.55 Å"}, "lowest_mixture_of_other_formulas": [{"formula": "CeSm5N6", "space_group": "C2/m", "share_of_atoms": 0.6, "formation_energy_eV_per_atom": -1.754, "structure_is_from": "Alexandria"}, {"formula": "PmN", "space_group": "Fm-3m", "share_of_atoms": 0.2, "formation_energy_eV_per_atom": -1.671, "structure_is_from": "the Materials Project"}, {"formula": "CePm2N3", "space_group": "C2/c", "share_of_atoms": 0.2, "formation_energy_eV_per_atom": -1.697, "structure_is_from": "Alexandria"}], "energy_above_that_mixture_meV_per_atom": 2}, "structure": {"cell": {"a": 15.594, "b": 3.585, "c": 7.17, "beta": 103.29}, "sites": [["Ce", "2a", 0, 0, 0], ["Pm", "4i", 0.3328, 0, 0.6654], ["Sm", "2c", 0, 0, 0.5], ["Sm", "4i", 0.333, 0, 0.1673], ["N", "4i", 0.1633, 0, 0.0795], ["N", "4i", 0.1659, 0, 0.5848], ["N", "4i", 0.499, 0, 0.244]], "relaxed_in": "r²SCAN", "before_relaxation": {"source": "a calculated one from the Alexandria database", "space_group": "C2/m", "cell": {"a": 15.608, "b": 3.593, "c": 7.184, "beta": 103.28}, "sites": [["Ce", "2a", 0, 0, 0], ["Pm", "4i", 0.333, 0, 0.6651], ["Sm", "2c", 0, 0, 0.5], ["Sm", "4i", 0.3332, 0, 0.1679], ["N", "4i", 0.1616, 0, 0.0788], ["N", "4i", 0.1659, 0, 0.5848], ["N", "4i", 0.499, 0, 0.2406]]}}, "notes_on_the_results": {"notes": ["Through its 6 N, Ce shares edges with 2 Ce, 4 Pm and 6 Sm, and corners with 6 Sm. Through its 6 N, Pm shares edges with 2 Ce, 4 Pm and 6 Sm, and corners with 6 Sm. Through its 6 N, Sm1 shares edges with 2 Ce, 4 Pm and 6 Sm, and corners with 4 Ce and 2 Pm. Through its 6 N, Sm2 shares edges with 2 Ce, 4 Pm and 6 Sm, and corners with 1 Ce and 5 Pm.", "The magnetic order is undecided, since the lowest states are too close to rank with confidence. Only some starts reach its moments, and DFT often gives such a metal moments that the real one lacks, so this one's may not be real. In the real crystal, ordered 4f spins can induce such weak moments, and set their order."]}, "run_times": {"relaxation_and_ground_state": ["The learned potential PET-OMat, first guess at the structure, which DFT may not use (12 atoms): 10 s on 4 vCPUs (AMD EPYC).", "Our DFT code, r²SCAN single point, 4 runs (12 atoms): from 22 s (200 k-points, light settings) to 33 s (60 k-points, spin-polarised) on 4 vCPUs (Intel Xeon), summing to 1.8 min.", "Our DFT code, r²SCAN single point, 13 runs: from 10 s (12 atoms, 200 k-points, spin-polarised, light settings) to 2.7 min (48 atoms, 192 k-points, spin-polarised) on 16 vCPUs, summing to 11 min.", "Our DFT code, r²SCAN relaxation, 5 runs: from 17 s (12 atoms, 240 k-points, 5 steps) to 8.1 min (48 atoms, 192 k-points, spin-polarised, 5 steps) on 16 vCPUs (Intel Xeon), summing to 13 min.", "Our DFT code, r²SCAN relaxation (24 atoms, 135 k-points, spin-polarised, 6 steps): 2.9 min on 16 vCPUs (AMD EPYC).", "Our DFT code, r²SCAN single point with band energies (24 atoms, 384 k-points, bands at 168 k-points, spin-polarised): 4.8 min on 16 vCPUs (Intel Xeon).", "Together these used 8.5 vCPU-hours."]}}